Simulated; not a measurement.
{"material": "amorphous Si₀.₆B₀.₄O₀.₇₂N₀.₇₂ on Ge", "family": "amorphous insulators on silicon, germanium and other cubic channels", "design": {"channel": "Ge", "host": "Si", "guest": "B", "share": 0.4, "nitrogen": 0.5}, "what": "one periodic stack of amorphous Si₀.₆B₀.₄O₀.₇₂N₀.₇₂ and Ge(001), with two interfaces", "formula": "B27Ge88N55O54Si40", "method": "A stack is periodic, with two abrupt interfaces on Ge(001), and has no native oxide, interlayer, hydrogen or fixed charge. The insulator has just enough extra anions to take the electrons of the faces' cut bonds. The insulator was melted and quenched between the faces by the learned potential PET-MAD, with every mass set to 25 u, under restraints that keep the channel whole, its back bonds free of anions, the anions apart and the film unpolarised. Then r²SCAN relaxed it for up to about eight steps at one k-point, with the channel's inner planes held, and lined up the two sides by the potentials at their atoms. The insulator's edges are medians over 6 cells of the glass alone, which PET-MAD quenched and r²SCAN relaxed. They are from PBE0 with 1/ε∞ of exact exchange, in one snapshot of PET-MAD's zero-point and 300 K vibrations. The channel's edges are HSE06's at r²SCAN's lattice, with the valence edge raised as spin–orbit coupling raises r²SCAN's. The code is our DFT code, but for the channel's lattice and spin–orbit shift and the glass's ε∞, which are VASP's.", "check_against_measurements": {"summary": "This method failed its check, against internal photoemission from one group on 12 channels and photoemission from seven groups on silicon. Between channels, a change in the insulator's conduction edge over the channel's valence edge was 0.68 eV off (root mean square), where 0.5 was allowed and predicting no change gives 0.70. A change of insulator was 0.69 eV off for electrons, against 0.64, and 0.87 for holes, against 0.92. Without silica, both were about twice as far off as predicting no change. Against internal photoemission, the conduction edges of insulators other than silica lay 0.5 eV too low on silicon, on average, and 0.5 eV too high on germanium. Barriers for holes were 0.7 eV too high on average, and Al₂O₃'s and HfO₂'s on silicon 0.9 to 2.3 eV too high. Nine of the alloy channels weren't compared, SiGe among them. The channel's gap, which the barrier for electrons subtracts, is unchecked, as are the density, the permittivity and the bonds.", "properties": {}}, "caveats": ["The potential feels no long-range field, and it sets where the ions near the interface end up, and so the interface's dipole. Melting eight pairs again in r²SCAN moved their mean barriers by up to 0.7 eV, and the standard errors leave that out.", "A stack has a gap if r²SCAN gives it over 0.3 eV at its one k-point. The others are averaged in, and the mean is unsound if they are the majority.", "By our own rule, a cell is partly crystallised if its cations' strongest Bragg peak is over half a perfect crystal's. Glassy ones have 0.15 to 0.4 of it, and some lie between.", "The hybrid's gaps of these glasses can miss those of real films by about 2 eV either way. Silica's is 9.9 eV against a measured 8.9 (Afanas'ev and Stesmans, 2000)."], "this_stack": {"electron_barrier_ev": null, "hole_barrier_ev": null, "r2scan_gap_at_one_k_point_ev": 0.033}, "mean_of_all_stacks": {"electron_barrier_ev": null, "hole_barrier_ev": null, "percent_with_a_gap": 10.0}, "partly_crystallised": false, "strongest_bragg_peak_of_the_cations": 0.118, "mean_atom_of_the_channel_faces": {"bonds_to_insulator_anions": 1.625, "bonds_to_insulator_cations": 0.0, "bonds_along_the_face": 0.0, "share_with_under_four_bonds": 0.375}, "largest_force_left_ev_angstrom": 0.07, "quench_ps": 13.8, "structure_from_learned_potential": {"lattice_angstrom": [[11.361, 0.0, 0.0], [0.0, 11.361, 0.0], [0.0, 0.0, 33.325]], "sites_fractional": [["Ge", 0.0302, 0.0158, 0.4201], ["Ge", 0.2402, 0.2307, 0.4165], ["Ge", 0.9896, 0.5099, 0.4162], ["Ge", 0.3208, 0.7975, 0.4319], ["Ge", 0.521, 0.0098, 0.4339], ["Ge", 0.7561, 0.1988, 0.4256], ["Ge", 0.5548, 0.5198, 0.4259], ["Ge", 0.7422, 0.7528, 0.4204], ["Ge", 0.1238, 0.3812, 0.382], ["Ge", 0.3996, 0.1213, 0.3831], ["Ge", 0.1467, 0.8631, 0.3874], ["Ge", 0.3862, 0.6251, 0.3894], ["Ge", 0.652, 0.3662, 0.386], ["Ge", 0.8828, 0.1077, 0.3762], ["Ge", 0.6199, 0.8864, 0.3819], ["Ge", 0.8732, 0.6388, 0.3768], ["Ge", 0.9991, 0.2521, 0.3398], ["Ge", 0.2561, 0.0005, 0.3426], ["Ge", 0.0121, 0.7589, 0.3404], ["Ge", 0.2568, 0.5077, 0.3428], ["Ge", 0.5115, 0.2589, 0.3419], ["Ge", 0.7475, 0.9953, 0.3376], ["Ge", 0.4999, 0.7497, 0.3419], ["Ge", 0.753, 0.4995, 0.3394], ["Ge", 0.125, 0.125, 0.2983], ["Ge", 0.375, 0.375, 0.2983], ["Ge", 0.125, 0.625, 0.2983], ["Ge", 0.375, 0.875, 0.2983], ["Ge", 0.625, 0.125, 0.2983], ["Ge", 0.875, 0.375, 0.2983], ["Ge", 0.625, 0.625, 0.2983], ["Ge", 0.875, 0.875, 0.2983], ["Ge", 0.0, 0.0, 0.2557], ["Ge", 0.25, 0.25, 0.2557], ["Ge", 0.0, 0.5, 0.2557], ["Ge", 0.25, 0.75, 0.2557], ["Ge", 0.5, 0.0, 0.2557], ["Ge", 0.75, 0.25, 0.2557], ["Ge", 0.5, 0.5, 0.2557], ["Ge", 0.75, 0.75, 0.2557], ["Ge", 0.125, 0.375, 0.2131], ["Ge", 0.375, 0.125, 0.2131], ["Ge", 0.125, 0.875, 0.2131], ["Ge", 0.375, 0.625, 0.2131], ["Ge", 0.625, 0.375, 0.2131], ["Ge", 0.875, 0.125, 0.2131], ["Ge", 0.625, 0.875, 0.2131], ["Ge", 0.875, 0.625, 0.2131], ["Ge", 0.0, 0.25, 0.1705], ["Ge", 0.25, 0.0, 0.1705], ["Ge", 0.0, 0.75, 0.1705], ["Ge", 0.25, 0.5, 0.1705], ["Ge", 0.5, 0.25, 0.1705], ["Ge", 0.75, 0.0, 0.1705], ["Ge", 0.5, 0.75, 0.1705], ["Ge", 0.75, 0.5, 0.1705], ["Ge", 0.125, 0.125, 0.1278], ["Ge", 0.375, 0.375, 0.1278], ["Ge", 0.125, 0.625, 0.1278], ["Ge", 0.375, 0.875, 0.1278], ["Ge", 0.625, 0.125, 0.1278], ["Ge", 0.875, 0.375, 0.1278], ["Ge", 0.625, 0.625, 0.1278], ["Ge", 0.875, 0.875, 0.1278], ["Ge", 0.9947, 0.0044, 0.084], ["Ge", 0.2571, 0.243, 0.0866], ["Ge", 0.0027, 0.4997, 0.0824], ["Ge", 0.2505, 0.7465, 0.0826], ["Ge", 0.5041, 0.9959, 0.0849], ["Ge", 0.7563, 0.2481, 0.083], ["Ge", 0.4905, 0.5077, 0.0866], ["Ge", 0.7515, 0.7537, 0.0849], ["Ge", 0.1351, 0.3612, 0.0433], ["Ge", 0.3772, 0.1169, 0.0429], ["Ge", 0.1315, 0.887, 0.0444], ["Ge", 0.374, 0.6185, 0.0365], ["Ge", 0.6166, 0.38, 0.0494], ["Ge", 0.8701, 0.1161, 0.0344], ["Ge", 0.6402, 0.8905, 0.0406], ["Ge", 0.8744, 0.6314, 0.0409], ["Ge", 0.0439, 0.2124, 0.9976], ["Ge", 0.2591, 0.9938, 0.9969], ["Ge", 0.999, 0.7773, 0.0001], ["Ge", 0.2827, 0.4431, 0.996], ["Ge", 0.5005, 0.2552, 0.0047], ["Ge", 0.7121, 0.0421, 0.9796], ["Ge", 0.5333, 0.7363, 0.0028], ["Ge", 0.7202, 0.5135, 0.004], ["N", 0.489, 0.4809, 0.6308], ["N", 0.6255, 0.1933, 0.9755], ["N", 0.4035, 0.3594, 0.8809], ["N", 0.2272, 0.641, 0.7363], ["Si", 0.1235, 0.3757, 0.6109], ["N", 0.9573, 0.5826, 0.5306], ["N", 0.4037, 0.3536, 0.9727], ["N", 0.1568, 0.8645, 0.693], ["Si", 0.7819, 0.927, 0.6209], ["O", 0.2554, 0.4044, 0.6261], ["N", 0.9661, 0.7207, 0.8934], ["N", 0.6407, 0.8876, 0.6011], ["B", 0.1528, 0.1621, 0.7061], ["O", 0.196, 0.4515, 0.9519], ["N", 0.0383, 0.8416, 0.7569], ["Si", 0.0856, 0.6793, 0.8643], ["O", 0.8979, 0.5716, 0.6753], ["B", 0.8829, 0.9614, 0.5636], ["O", 0.9318, 0.866, 0.962], ["B", 0.9571, 0.5204, 0.6434], ["N", 0.1536, 0.3719, 0.8782], ["N", 0.118, 0.2224, 0.5972], ["O", 0.5841, 0.0203, 0.5291], ["B", 0.2176, 0.5324, 0.7122], ["B", 0.5572, 0.8317, 0.8352], ["O", 0.4108, 0.5498, 0.9256], ["N", 0.3945, 0.7854, 0.7249], ["Si", 0.3749, 0.43, 0.6553], ["N", 0.8643, 0.7335, 0.8062], ["B", 0.8242, 0.3924, 0.8339], ["O", 0.6498, 0.6366, 0.5975], ["Si", 0.9195, 0.5927, 0.8037], ["Si", 0.453, 0.2651, 0.7234], ["Si", 0.9202, 0.8596, 0.4885], ["N", 0.5608, 0.3575, 0.7351], ["Si", 0.7182, 0.2088, 0.864], ["N", 0.0227, 0.1548, 0.875], ["Si", 0.8643, 0.5145, 0.7189], ["Si", 0.3369, 0.6321, 0.8936], ["N", 0.7628, 0.9546, 0.6709], ["N", 0.5764, 0.4441, 0.5523], ["O", 0.8167, 0.502, 0.8176], ["N", 0.2365, 0.1545, 0.6755], ["B", 0.4467, 0.1782, 0.5956], ["B", 0.3539, 0.8552, 0.9548], ["N", 0.6394, 0.1147, 0.4532], ["Si", 0.0293, 0.3604, 0.6944], ["O", 0.8919, 0.152, 0.7596], ["N", 0.7375, 0.7886, 0.9272], ["N", 0.9554, 0.5896, 0.6063], ["N", 0.8354, 0.6044, 0.9512], ["Si", 0.2756, 0.2774, 0.875], ["Si", 0.5386, 0.6336, 0.7963], ["O", 0.3259, 0.5663, 0.8509], ["O", 0.8928, 0.9436, 0.8864], ["Si", 0.4034, 0.8553, 0.7726], ["O", 0.1414, 0.9897, 0.6288], ["B", 0.8583, 0.9218, 0.6974], ["N", 0.3456, 0.1492, 0.6188], ["O", 0.4807, 0.5848, 0.7556], ["N", 0.9591, 0.995, 0.468], ["N", 0.0466, 0.2543, 0.9447], ["O", 0.3767, 0.4053, 0.8004], ["O", 0.1329, 0.0947, 0.7402], ["O", 0.6033, 0.919, 0.7283], ["O", 0.7188, 0.3419, 0.8443], ["Si", 0.8907, 0.8326, 0.7682], ["O", 0.2524, 0.179, 0.9088], ["N", 0.9092, 0.8838, 0.5361], ["N", 0.6397, 0.638, 0.9772], ["O", 0.329, 0.2543, 0.7503], ["Si", 0.278, 0.3057, 0.7921], ["O", 0.5918, 0.3864, 0.9265], ["O", 0.8997, 0.3785, 0.7153], ["B", 0.0608, 0.1951, 0.5614], ["O", 0.5517, 0.4535, 0.4732], ["O", 0.1502, 0.0999, 0.978], ["N", 0.6087, 0.2665, 0.5191], ["N", 0.7867, 0.3979, 0.9682], ["N", 0.1453, 0.1195, 0.4267], ["B", 0.6389, 0.4358, 0.7303], ["N", 0.8497, 0.7936, 0.6188], ["B", 0.8984, 0.6969, 0.6115], ["B", 0.5404, 0.3198, 0.5507], ["O", 0.4181, 0.9323, 0.576], ["Si", 0.1273, 0.8728, 0.8001], ["Si", 0.8066, 0.0861, 0.7921], ["O", 0.507, 0.132, 0.7214], ["O", 0.9342, 0.5751, 0.7551], ["O", 0.2641, 0.7166, 0.4766], ["O", 0.4665, 0.8393, 0.9699], ["Si", 0.5974, 0.7549, 0.6208], ["Si", 0.38, 0.6335, 0.7253], ["Si", 0.5654, 0.0387, 0.7515], ["Si", 0.1977, 0.1207, 0.6267], ["N", 0.255, 0.8709, 0.7736], ["N", 0.9715, 0.4742, 0.9248], ["N", 0.0173, 0.1756, 0.5266], ["B", 0.7323, 0.6861, 0.9501], ["N", 0.5048, 0.9196, 0.8627], ["Si", 0.4514, 0.4103, 0.9271], ["O", 0.4241, 0.7428, 0.8874], ["Si", 0.653, 0.1275, 0.5064], ["Si", 0.092, 0.3867, 0.9259], ["N", 0.7877, 0.4483, 0.4991], ["N", 0.0612, 0.977, 0.8249], ["Si", 0.017, 0.0035, 0.8708], ["N", 0.8307, 0.1448, 0.8377], ["B", 0.3433, 0.1988, 0.6592], ["O", 0.2842, 0.2173, 0.8305], ["B", 0.4249, 0.8625, 0.8906], ["B", 0.0022, 0.543, 0.5691], ["B", 0.8599, 0.4785, 0.9468], ["O", 0.7619, 0.2302, 0.9105], ["O", 0.0135, 0.7472, 0.4799], ["N", 0.1928, 0.665, 0.9025], ["N", 0.9383, 0.3356, 0.8385], ["B", 0.9978, 0.635, 0.4936], ["O", 0.5474, 0.1123, 0.5978], ["O", 0.2745, 0.761, 0.9616], ["Si", 0.238, 0.7891, 0.7301], ["N", 0.9818, 0.5297, 0.468], ["N", 0.483, 0.7704, 0.8065], ["O", 0.5378, 0.5336, 0.8315], ["Si", 0.6922, 0.299, 0.9457], ["O", 0.8306, 0.9484, 0.7874], ["O", 0.6764, 0.6608, 0.7879], ["B", 0.9383, 0.2121, 0.8512], ["N", 0.8476, 0.0304, 0.5936], ["O", 0.4584, 0.7351, 0.6119], ["O", 0.4476, 0.2756, 0.5717], ["O", 0.3562, 0.9175, 0.9178], ["N", 0.4101, 0.2928, 0.6752], ["O", 0.6413, 0.6453, 0.4373], ["Si", 0.9196, 0.1279, 0.4932], ["B", 0.8941, 0.5005, 0.5018], ["B", 0.7373, 0.7355, 0.8122], ["O", 0.8855, 0.2232, 0.4565], ["B", 0.0573, 0.8978, 0.7177], ["N", 0.3361, 0.5281, 0.6916], ["O", 0.0838, 0.4523, 0.571], ["B", 0.5481, 0.0321, 0.8648], ["O", 0.1422, 0.7621, 0.831], ["Si", 0.5662, 0.5217, 0.5946], ["Si", 0.6513, 0.4142, 0.5076], ["N", 0.5929, 0.1343, 0.8622], ["N", 0.0395, 0.2132, 0.6951], ["O", 0.4613, 0.9859, 0.7793], ["O", 0.8017, 0.8146, 0.4637], ["O", 0.6246, 0.7536, 0.6692], ["O", 0.7916, 0.1104, 0.5139], ["N", 0.2922, 0.751, 0.5522], ["Si", 0.1155, 0.1367, 0.9191], ["Si", 0.9736, 0.6241, 0.9321], ["N", 0.0766, 0.6758, 0.9657], ["N", 0.0141, 0.4089, 0.6445], ["O", 0.6711, 0.1013, 0.776], ["N", 0.0398, 0.5595, 0.8337], ["N", 0.1366, 0.4439, 0.7103], ["B", 0.277, 0.7344, 0.5149], ["B", 0.1862, 0.8948, 0.6512], ["Si", 0.5522, 0.9838, 0.5763], ["Si", 0.0726, 0.4101, 0.8367], ["Si", 0.353, 0.8125, 0.5926], ["B", 0.18, 0.7068, 0.9439], ["O", 0.1466, 0.364, 0.7964], ["O", 0.1056, 0.993, 0.9114], ["O", 0.2639, 0.8265, 0.6306], ["O", 0.7199, 0.5147, 0.7232], ["Si", 0.9892, 0.1113, 0.7282], ["N", 0.8215, 0.8188, 0.7215], ["Si", 0.6882, 0.8499, 0.6983], ["N", 0.9672, 0.9806, 0.7036], ["Si", 0.4183, 0.4605, 0.842], ["Si", 0.8756, 0.833, 0.9162], ["O", 0.6766, 0.8122, 0.8367]]}, "structure_after_r2scan": {"lattice_angstrom": [[11.361, 0.0, 0.0], [0.0, 11.361, 0.0], [0.0, 0.0, 33.325]], "sites_fractional": [["Ge", 0.0248, 0.015, 0.4235], ["Ge", 0.2349, 0.2234, 0.415], ["Ge", 0.99, 0.5088, 0.4171], ["Ge", 0.3125, 0.797, 0.4359], ["Ge", 0.5149, 0.0065, 0.4381], ["Ge", 0.7491, 0.1999, 0.4282], ["Ge", 0.5477, 0.5184, 0.428], ["Ge", 0.7341, 0.7505, 0.4228], ["Ge", 0.1225, 0.3797, 0.3808], ["Ge", 0.4008, 0.1133, 0.3837], ["Ge", 0.1435, 0.8624, 0.3878], ["Ge", 0.3787, 0.6265, 0.3904], ["Ge", 0.6464, 0.3667, 0.3866], ["Ge", 0.8757, 0.1097, 0.3774], ["Ge", 0.6141, 0.8862, 0.3835], ["Ge", 0.8751, 0.6445, 0.3789], ["Ge", 0.9964, 0.2487, 0.3402], ["Ge", 0.2532, 0.0002, 0.3431], ["Ge", 0.0101, 0.7611, 0.34], ["Ge", 0.2573, 0.5067, 0.3423], ["Ge", 0.5076, 0.2558, 0.3424], ["Ge", 0.7443, 0.9918, 0.3384], ["Ge", 0.4982, 0.7476, 0.3426], ["Ge", 0.7547, 0.5, 0.3413], ["Ge", 0.125, 0.125, 0.2983], ["Ge", 0.375, 0.375, 0.2983], ["Ge", 0.125, 0.625, 0.2983], ["Ge", 0.375, 0.875, 0.2983], ["Ge", 0.625, 0.125, 0.2983], ["Ge", 0.875, 0.375, 0.2983], ["Ge", 0.625, 0.625, 0.2983], ["Ge", 0.875, 0.875, 0.2983], ["Ge", 0.0, 0.0, 0.2557], ["Ge", 0.25, 0.25, 0.2557], ["Ge", 0.0, 0.5, 0.2557], ["Ge", 0.25, 0.75, 0.2557], ["Ge", 0.5, 0.0, 0.2557], ["Ge", 0.75, 0.25, 0.2557], ["Ge", 0.5, 0.5, 0.2557], ["Ge", 0.75, 0.75, 0.2557], ["Ge", 0.125, 0.375, 0.2131], ["Ge", 0.375, 0.125, 0.2131], ["Ge", 0.125, 0.875, 0.2131], ["Ge", 0.375, 0.625, 0.2131], ["Ge", 0.625, 0.375, 0.2131], ["Ge", 0.875, 0.125, 0.2131], ["Ge", 0.625, 0.875, 0.2131], ["Ge", 0.875, 0.625, 0.2131], ["Ge", 0.0, 0.25, 0.1705], ["Ge", 0.25, 0.0, 0.1705], ["Ge", 0.0, 0.75, 0.1705], ["Ge", 0.25, 0.5, 0.1705], ["Ge", 0.5, 0.25, 0.1705], ["Ge", 0.75, 0.0, 0.1705], ["Ge", 0.5, 0.75, 0.1705], ["Ge", 0.75, 0.5, 0.1705], ["Ge", 0.125, 0.125, 0.1278], ["Ge", 0.375, 0.375, 0.1278], ["Ge", 0.125, 0.625, 0.1278], ["Ge", 0.375, 0.875, 0.1278], ["Ge", 0.625, 0.125, 0.1278], ["Ge", 0.875, 0.375, 0.1278], ["Ge", 0.625, 0.625, 0.1278], ["Ge", 0.875, 0.875, 0.1278], ["Ge", 0.9888, 0.0086, 0.0841], ["Ge", 0.2477, 0.2501, 0.0868], ["Ge", 0.9973, 0.5045, 0.0837], ["Ge", 0.251, 0.7424, 0.0845], ["Ge", 0.5036, 0.997, 0.0866], ["Ge", 0.7487, 0.2515, 0.0835], ["Ge", 0.4854, 0.5101, 0.0874], ["Ge", 0.747, 0.7575, 0.085], ["Ge", 0.1218, 0.3676, 0.0433], ["Ge", 0.3831, 0.1274, 0.0464], ["Ge", 0.1106, 0.8635, 0.0479], ["Ge", 0.3641, 0.6151, 0.0371], ["Ge", 0.6068, 0.3796, 0.0497], ["Ge", 0.8596, 0.1231, 0.0348], ["Ge", 0.6299, 0.8904, 0.0405], ["Ge", 0.8626, 0.6275, 0.0419], ["Ge", 0.0243, 0.2243, 0.9986], ["Ge", 0.2265, 0.0133, 0.018], ["Ge", 0.9786, 0.7707, 0.0005], ["Ge", 0.2667, 0.4449, 0.9962], ["Ge", 0.4884, 0.2625, 0.0036], ["Ge", 0.7001, 0.0451, 0.9854], ["Ge", 0.5188, 0.735, 0.0062], ["Ge", 0.7078, 0.5129, 0.0051], ["N", 0.4685, 0.4875, 0.6315], ["N", 0.6155, 0.1928, 0.9773], ["N", 0.3848, 0.3653, 0.8796], ["N", 0.2022, 0.6445, 0.7347], ["Si", 0.1002, 0.3794, 0.6102], ["N", 0.9314, 0.582, 0.5301], ["N", 0.3858, 0.3548, 0.9725], ["N", 0.1298, 0.8682, 0.6928], ["Si", 0.757, 0.9265, 0.6216], ["O", 0.232, 0.4089, 0.6254], ["N", 0.947, 0.7281, 0.8949], ["N", 0.6187, 0.8881, 0.6009], ["B", 0.1289, 0.1663, 0.7061], ["O", 0.1803, 0.4574, 0.9521], ["N", 0.0102, 0.8496, 0.7573], ["Si", 0.0632, 0.6832, 0.8642], ["O", 0.8777, 0.578, 0.6755], ["B", 0.8731, 0.9547, 0.565], ["O", 0.9133, 0.8678, 0.965], ["B", 0.937, 0.5287, 0.6431], ["N", 0.1324, 0.3752, 0.8773], ["N", 0.0944, 0.2264, 0.599], ["O", 0.5702, 0.0177, 0.529], ["B", 0.1928, 0.5351, 0.7113], ["B", 0.5309, 0.8373, 0.8342], ["O", 0.3916, 0.5527, 0.9257], ["N", 0.3685, 0.7874, 0.7245], ["Si", 0.3518, 0.432, 0.6535], ["N", 0.8395, 0.7398, 0.8072], ["B", 0.7969, 0.4001, 0.8346], ["O", 0.6299, 0.6383, 0.5984], ["Si", 0.8923, 0.5986, 0.8043], ["Si", 0.4303, 0.2691, 0.7218], ["Si", 0.9059, 0.8563, 0.4899], ["N", 0.5366, 0.3589, 0.7367], ["Si", 0.6919, 0.213, 0.8632], ["N", 0.9952, 0.159, 0.8709], ["Si", 0.8384, 0.5201, 0.7181], ["Si", 0.3178, 0.6359, 0.8932], ["N", 0.7345, 0.9601, 0.671], ["N", 0.5667, 0.4396, 0.5544], ["O", 0.7891, 0.5122, 0.8209], ["N", 0.2149, 0.1568, 0.6763], ["B", 0.4246, 0.1761, 0.5954], ["B", 0.3443, 0.8398, 0.9525], ["N", 0.6337, 0.1156, 0.4549], ["Si", 0.0044, 0.3653, 0.6937], ["O", 0.8651, 0.1555, 0.758], ["N", 0.7177, 0.7918, 0.931], ["N", 0.9346, 0.5954, 0.6058], ["N", 0.8171, 0.6054, 0.9509], ["Si", 0.2579, 0.2839, 0.8723], ["Si", 0.5153, 0.6396, 0.7945], ["O", 0.3052, 0.5718, 0.8508], ["O", 0.8668, 0.9505, 0.8903], ["Si", 0.378, 0.8593, 0.7719], ["O", 0.1162, 0.9937, 0.6293], ["B", 0.8308, 0.9267, 0.6971], ["N", 0.3227, 0.1477, 0.6186], ["O", 0.4556, 0.5883, 0.7544], ["N", 0.9471, 0.9915, 0.47], ["N", 0.0409, 0.2572, 0.9454], ["O", 0.3479, 0.4139, 0.7995], ["O", 0.105, 0.0997, 0.7405], ["O", 0.5739, 0.9194, 0.7284], ["O", 0.6927, 0.3486, 0.8459], ["Si", 0.8627, 0.8381, 0.7682], ["O", 0.2327, 0.1832, 0.9055], ["N", 0.9007, 0.875, 0.5384], ["N", 0.625, 0.6378, 0.9801], ["O", 0.3051, 0.2616, 0.7485], ["Si", 0.2527, 0.3122, 0.7899], ["O", 0.5721, 0.3848, 0.9286], ["O", 0.8771, 0.3847, 0.7155], ["B", 0.0444, 0.1955, 0.5624], ["O", 0.5374, 0.4514, 0.4752], ["O", 0.13, 0.1063, 0.9947], ["N", 0.5937, 0.2618, 0.5214], ["N", 0.7712, 0.3981, 0.9684], ["N", 0.1278, 0.1298, 0.4306], ["B", 0.6146, 0.4356, 0.7284], ["N", 0.8271, 0.7951, 0.6227], ["B", 0.8769, 0.7024, 0.6105], ["B", 0.5252, 0.3165, 0.5526], ["O", 0.3956, 0.9284, 0.5733], ["Si", 0.1028, 0.8728, 0.7988], ["Si", 0.7776, 0.091, 0.7901], ["O", 0.4793, 0.1341, 0.72], ["O", 0.9049, 0.5773, 0.756], ["O", 0.2518, 0.7145, 0.4794], ["O", 0.4458, 0.8382, 0.9736], ["Si", 0.5737, 0.7563, 0.6207], ["Si", 0.3556, 0.6356, 0.7239], ["Si", 0.5366, 0.0412, 0.7503], ["Si", 0.1755, 0.1232, 0.6272], ["N", 0.2295, 0.8737, 0.7727], ["N", 0.9555, 0.476, 0.9258], ["N", 0.0093, 0.1707, 0.527], ["B", 0.7139, 0.6858, 0.952], ["N", 0.4784, 0.9258, 0.8621], ["Si", 0.4323, 0.4129, 0.9262], ["O", 0.4044, 0.7482, 0.8898], ["Si", 0.6422, 0.1258, 0.5078], ["Si", 0.0783, 0.3922, 0.9256], ["N", 0.7746, 0.4342, 0.4988], ["N", 0.0478, 0.9677, 0.8308], ["Si", 0.9892, 0.007, 0.8733], ["N", 0.8024, 0.1501, 0.8358], ["B", 0.3206, 0.1993, 0.6585], ["O", 0.2633, 0.2231, 0.8283], ["B", 0.4039, 0.8689, 0.8907], ["B", 0.9778, 0.5451, 0.5684], ["B", 0.8426, 0.4795, 0.9464], ["O", 0.7421, 0.2301, 0.9097], ["O", 0.9945, 0.7425, 0.4791], ["N", 0.1739, 0.672, 0.9028], ["N", 0.9117, 0.3423, 0.838], ["B", 0.9748, 0.6314, 0.4932], ["O", 0.5234, 0.1075, 0.5977], ["O", 0.251, 0.7696, 0.9637], ["Si", 0.2129, 0.7938, 0.7284], ["N", 0.968, 0.5208, 0.4688], ["N", 0.4565, 0.7746, 0.8063], ["O", 0.5161, 0.5397, 0.8299], ["Si", 0.6774, 0.2992, 0.9454], ["O", 0.8066, 0.9538, 0.7889], ["O", 0.6521, 0.6696, 0.7862], ["B", 0.9098, 0.2179, 0.8474], ["N", 0.8346, 0.0239, 0.5946], ["O", 0.4354, 0.7363, 0.6116], ["O", 0.4302, 0.2772, 0.5735], ["O", 0.3403, 0.9198, 0.921], ["N", 0.3879, 0.2958, 0.6734], ["O", 0.6396, 0.6385, 0.44], ["Si", 0.9076, 0.1245, 0.495], ["B", 0.8783, 0.4911, 0.5014], ["B", 0.7118, 0.7416, 0.8119], ["O", 0.8768, 0.221, 0.459], ["B", 0.0302, 0.9024, 0.7171], ["N", 0.3102, 0.5269, 0.6909], ["O", 0.0578, 0.4533, 0.5704], ["B", 0.5213, 0.0393, 0.8637], ["O", 0.1192, 0.7623, 0.8299], ["Si", 0.5487, 0.5226, 0.5947], ["Si", 0.6376, 0.4075, 0.5087], ["N", 0.5637, 0.1433, 0.8633], ["N", 0.0165, 0.2194, 0.6946], ["O", 0.4337, 0.9904, 0.7791], ["O", 0.7828, 0.8157, 0.4675], ["O", 0.5981, 0.7559, 0.6694], ["O", 0.7806, 0.1074, 0.5168], ["N", 0.2551, 0.7446, 0.5562], ["Si", 0.0915, 0.1539, 0.9114], ["Si", 0.9553, 0.626, 0.932], ["N", 0.0591, 0.6744, 0.9663], ["N", 0.9953, 0.4178, 0.6449], ["O", 0.6417, 0.1028, 0.7753], ["N", 0.014, 0.5637, 0.8347], ["N", 0.1125, 0.4456, 0.7142], ["B", 0.2548, 0.7325, 0.518], ["B", 0.1632, 0.9, 0.6514], ["Si", 0.5291, 0.9811, 0.575], ["Si", 0.0473, 0.4142, 0.8358], ["Si", 0.3284, 0.8132, 0.5927], ["B", 0.1599, 0.7108, 0.944], ["O", 0.1203, 0.3669, 0.796], ["O", 0.0758, 0.0118, 0.915], ["O", 0.2476, 0.8358, 0.6326], ["O", 0.6942, 0.5169, 0.7219], ["Si", 0.9625, 0.1161, 0.7261], ["N", 0.7931, 0.8248, 0.7221], ["Si", 0.6613, 0.8536, 0.6979], ["N", 0.9402, 0.9843, 0.7029], ["Si", 0.3973, 0.4667, 0.8401], ["Si", 0.8549, 0.8365, 0.9187], ["O", 0.6497, 0.8157, 0.8372]]}, "definitions": "The barrier for holes is the channel's valence edge less the insulator's, and that for electrons is the insulator's conduction edge less the channel's. By our own rule, the glass's valence edge passes over one filled level for every 20 anions, which in oxides usually puts it 0.2 to 0.7 eV under the highest, and with nitrogen can put it further. Its conduction edge passes over up to as many empty levels that are spread over fewer than ten atoms.", "notes_on_the_results": {"why_null": "Most of this design's stacks have no gap, so charge can cross their interfaces and pin the line-up. The mean barriers are left null, as are those of each stack with no gap."}, "run_times": ["r²SCAN and HSE06 on the channel's crystal in our DFT code (8 atoms): 44 s on 16 vCPUs (Intel Xeon).", "melt, quench and vibrations of the glass with PET-MAD, 6 runs (134 atoms): 2,565 to 3,136 s each on 4 vCPUs (AMD EPYC).", "r²SCAN relaxation of the glass in our DFT code, 6 runs (134 atoms): 119 to 272 s each on 16 vCPUs (AMD EPYC).", "levels of the glass in our DFT code, once with HSE06 and twice with dielectric-dependent PBE0, 6 runs (134 atoms): 158 to 208 s each on 16 vCPUs (AMD EPYC).", "melt and quench of the insulator on the channel with PET-MAD, 10 runs (264 atoms): 632 to 1,518 s each on 16 vCPUs (AMD EPYC, Intel Xeon).", "r²SCAN relaxation of the stack in our DFT code, 10 runs (264 atoms): 298 to 759 s each on 16 vCPUs (AMD EPYC, Intel Xeon)."]}